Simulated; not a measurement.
{"step": "Cl2* → 2 Cl*", "face": "NbSi₂(10-12)", "about": "Part of a network of reactions for the thermal atomic layer deposition of NbSi2 on itself. The slab was cut from the crystal at rev-vdW-DF2's lattice (a = 4.810, c = 6.607 Å), and is 7.6 Å thick, with its lowest 52% of atoms held and Si outermost. In rev-vdW-DF2 it had the lowest surface energy, by only 1 to 3%, of 24 endings of 6 low-index faces that aren't polar, each in its smallest cell, at chemical potentials midway between those of the film's equilibria with its two neighbouring solids. In rev-vdW-DF2's tests of this slab with Cl, CO and an adatom, a finer k-mesh than the energies' moved an energy of adsorption by up to 0.006 eV (0.5%), a wider cell (where the site was the same) by 0.01 eV (1.0%), and more held layers by 0.03 eV (2.5%), where the percentages are of those energies' mean size.", "method": "Plane-wave PAW DFT in our DFT code. rev-vdW-DF2 made the structures and vibrations, from starts that learned potentials proposed, and r²SCAN+rVV10, optB88-vdW and RPBE are single points on those structures. optB88-vdW is close kin to rev-vdW-DF2, so their agreement shows little, and RPBE has no dispersion, so it binds large fragments too weakly. A star marks what is adsorbed. Each fragment is alone in its cell on a clean face, where a film that grows is crowded and rough. Energies are electronic, with no zero-point energy unless they say so. The slab is Nb27Si60, with its lowest 45 atoms held, in a cell of 1.53 nm² by 25 Å, with a dipole correction. Its k-mesh is 2×2 shifted for structures and 3×3 shifted for energies, which are extrapolated from a Gaussian smearing of 0.2 eV. Each energy had a search for lower electronic states. rev-vdW-DF2's also tested for a magnet, and the other methods have spin only where it found one. Wavenumbers are with the slab held still, so by the reduced mass the stretch of a bond to one of its atoms is too low, by up to about half where that atom is much the lighter. Reactants and products are each at their lowest found, and apart, from runs that aren't among those timed here. Free molecules and solids were relaxed in rev-vdW-DF2 too, in cells and meshes of their own, and each method has one cutoff for them and the slab. Atoms count as bonded within 1.22 times the sum of their covalent radii plus 0.1 Å, and hollows of different stacking aren't told apart.", "search": "The learned potential PET-MAD began 18 scans and 40 guesses with the bonds half made, and refined the lowest, which it also tried at 24 other places. Another learned potential climbed from 32 copies of the lowest tops. DFT tried 2 of the lowest paths, and a lower one may exist. Moves between sites and conformers are taken to be faster than the step. One calculator jumped between all these structures, which is the likely cause of any warning on its trajectory's energy.", "known_errors": ["Against 15 barriers of small molecules on Ru, Rh, Ir and NiAl, derived from measurements (three are those of functionals that match molecular beams, one of them RPBE), the mean absolute error was 0.41 eV (46% of the mean size) in rev-vdW-DF2, 0.50 (55%) in r²SCAN+rVV10, 0.35 (39%) in optB88-vdW and 0.16 (18%) in RPBE. On average rev-vdW-DF2 put the 7 from the gas 0.56 eV (77%) too low, the 5 splittings on the surface 0.29 eV (31%) too low and the 3 recombinations 0.28 eV (22%) too high. In rev-vdW-DF2, 29 differences between them of over 0.2 eV (0.87 on average) were 58% off, and 86% had the right sign. So rev-vdW-DF2 missed our pass mark (0.2 eV and 25%, with differences under 50% off and 85% right in sign). RPBE met it. Trends between faces are barely tested. No measured case had a halogen, a precursor or a large ligand, or was on Mo or a silicide.", "A random 162 steps were searched again on PET-MAD alone, about three times as hard and from another seed. In rev-vdW-DF2 its top was over 0.1 eV lower (about 14% of a typical barrier) in 24, and that much higher in 11. Only 10 of the lower ones were converged saddles that lead to the products, and those were at most 0.5 eV lower.", "As a test of the program alone, VASP made r²SCAN+rVV10 single points on the same structures for 1099 steps of smaller fragments without spin. Its barriers differed from our DFT code's by a mean 0.004 eV (0.6% of their mean size), and by at most 0.03."], "outcome": "On the lowest proposed path DFT found no saddle, and its start relaxed straight to the products. The top is no stationary point: DFT relaxed it with its reacting coordinates held where PET-MAD's path was highest, and with springs on any other bond within the adsorbate that was about to part.", "in_rev-vdW-DF2": {"apart": {"Cl*": "Cl to 1 Nb and 1 Si"}, "along_the_path": {"top": {"eV_against_the_top_on_the_structures_mesh": 0.0, "parting_Cl1–Cl2_Å": 2.05, "bonded": "Cl to 1 Si"}, "after": {"eV_against_the_top_on_the_structures_mesh": -2.88, "parting_Cl1–Cl2_Å": 4.72, "bonded": "Cl to 1 Si (×2)"}}, "at_the_top": {"bonds_to_the_slab_Å": {"Cl2–Si(s)": [2.29]}, "own_bonds_Å": {"Cl1–Cl2": 2.05}, "bader_charge_e": -0.47, "bader_charges_e": {"Cl1": -0.2, "Cl2": -0.27}, "work_function_eV": {"clean": 4.98, "with_it": 5.42}, "largest_move_of_a_slab_atom_Å": 0.09, "wavenumbers_cm-1": "101i 93i 49 67 148 404", "structure_Å": "Cl1 0.00 0.00 3.83; Cl2 -1.09 0.41 2.14; Si(s) -1.35 -0.17 -0.06"}}, "notes": ["Cl2* has no energy, as it relaxed to 2 Cl*.", "No barrier was sought between the gas and its adsorbed state."], "run_times": ["a search for a fragment's poses with the learned potential PET-MAD (89 atoms): 254 s on 16 vCPUs (AMD EPYC).", "a search for a step's saddles with the learned potential PET-MAD (89 atoms): 2,004 s on 16 vCPUs (AMD EPYC).", "rev-vdW-DF2 search for a saddle and its ends in our DFT code, with the learned potential PET-MAD choosing the steps, 3 runs (89 atoms): 750 to 2,706 s each on 16 vCPUs (AMD EPYC, Intel Xeon).", "rev-vdW-DF2 relaxation of a slab in our DFT code (87 atoms): 33 s on 16 vCPUs (AMD EPYC).", "rev-vdW-DF2 single point on a slab in our DFT code, with a search for lower electronic states, 3 runs (87 to 89 atoms): 16 to 250 s each on 16 vCPUs (AMD EPYC).", "r²SCAN+rVV10 single point on a slab in our DFT code, with a search for lower electronic states, 2 runs (87 to 89 atoms): 89 to 166 s each on 16 vCPUs (AMD EPYC).", "optB88-vdW single point on a slab in our DFT code, with a search for lower electronic states, 2 runs (87 to 89 atoms): 48 to 66 s each on 16 vCPUs (AMD EPYC).", "RPBE single point on a slab in our DFT code, with a search for lower electronic states, 2 runs (87 to 89 atoms): 24 to 116 s each on 16 vCPUs (AMD EPYC, Intel Xeon).", "searches for saddles and their ends with a learned potential, and not DFT (89 atoms): 46 s on one shared H100.", "rev-vdW-DF2 relaxation of a held top in our DFT code, with the learned potential PET-MAD choosing the steps, 2 runs (89 atoms): 244 to 391 s each on 16 vCPUs (AMD EPYC, Intel Xeon).", "rev-vdW-DF2 force constants of an adsorbate by finite differences in our DFT code (89 atoms): 225 s on 16 vCPUs (AMD EPYC)."]}